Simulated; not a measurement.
{"formula": "CaAg2ZrF8", "space_group": "I-4", "property": "relaxed structure and formation energy", "method": {"name": "r²SCAN", "program": "dft", "known_error": "On oxides and halides in our tests, it missed measured formation enthalpies by 0.07 eV per atom and volumes by 1% on average. Its competing phases and elements may have used any of our builds. Put on one zero, their energies agreed within 0.13 meV per atom in nine of ten, but about one magnetic run in fifty ended in another state."}, "notes": ["A learned potential took the relaxation's first steps, and DFT finished it. No distortion of lower symmetry was looked for, except any that an order of spins or orbitals brings, so the crystal may be unstable against one.", "The hull is built from a list of measured and predicted phases of these elements, in the same method. Most of those were relaxed by a learned potential and then loosely by DFT, which in a few left the potential's cell as it was.", "In our tests the cohesive energies of 22 transition metals missed by 0.4 eV per atom on average, and a compound carries its elements' errors in proportion.", "A label such as Ag1 counts that element's sites, in the structure's order.", "The formation energy is relative to fcc Ag, fcc Ca, ω-Zr (lower in r²SCAN than its usual form) and F₂ molecules.", "Our list of phases has no other structure of this formula, so none was compared.", "r²SCAN puts Cu's and Ag's filled d levels too high, so such a compound's gap is typically 1 to 2 eV too narrow, and can close."], "caution": "Some of these results are doubtful; see the notes after them.", "structure": {"cell": {"a": 5.786, "c": 10.051}, "sites": [["Ag", "2a", 0, 0, 0], ["Ag", "2c", 0, 0.5, 0.25], ["Ca", "2b", 0, 0, 0.5], ["Zr", "2d", 0, 0.5, 0.75], ["F", "8g", 0.1566, 0.3341, 0.9172], ["F", "8g", 0.1869, 0.2121, 0.679]], "relaxed_in": "r²SCAN", "before_relaxation": {"source": "a calculated one, made by putting other elements into a structure from the Materials Project or the Crystallography Open Database and relaxing it with the learned potential PET-OMat", "space_group": "I-4", "cell": {"a": 5.838, "c": 10.334}, "sites": [["Ag", "2a", 0, 0, 0], ["Ag", "2c", 0, 0.5, 0.25], ["Ca", "2b", 0, 0, 0.5], ["Zr", "2d", 0, 0.5, 0.75], ["F", "8g", 0.1589, 0.332, 0.9135], ["F", "8g", 0.1894, 0.2159, 0.6778]]}}, "values": {"formation_energy_eV_per_atom": -3.123, "energy_above_hull_meV_per_atom": 36, "cohesive_energy_eV_per_atom": 4.84, "band_gap_eV": 2.85, "gap_is_direct": true, "least_direct_gap_eV": 2.85, "density_g_per_cm3": 4.93, "volume_Å3_per_atom": 14.02, "magnetic_order": "none", "dimensions_of_bonding": 3, "is_polar": false, "nearest_neighbours_Å": {"Zr–F": 2.11, "Ag–F": 2.29, "Ca–F": 2.36}, "neighbours": {"Ag1": "4 F at 2.29 Å [AgF₄, with angles of 98 and 137°]", "Ag2": "4 F at 2.30 Å [AgF₄, with angles of 96 and 144°]", "Ca": "8 F (4 at 2.36 and 4 at 2.43 Å)", "Zr": "8 F (4 at 2.11 and 4 at 2.14 Å) [ZrF₈ triangular dodecahedron]", "F1": "1 Zr at 2.14 Å, 1 Ag at 2.29 Å and 1 Ca at 2.36 Å", "F2": "1 Zr at 2.11 Å, 1 Ag at 2.30 Å and 1 Ca at 2.43 Å"}, "shortest_distances_of_other_pairs_Å": {"Ag–Ag": 3.83, "Ag–Ca": 3.83, "Ag–Zr": 3.83, "Ca–Zr": 3.83}, "lowest_mixture_of_other_formulas": [{"formula": "Ca5Zr3F22", "space_group": "P2_12_12", "share_of_atoms": 0.5, "formation_energy_eV_per_atom": -4.177, "structure_is_from": "the Materials Project"}, {"formula": "Ag2ZrF6", "space_group": "C2/c", "share_of_atoms": 0.3, "formation_energy_eV_per_atom": -2.796, "structure_is_by_analogy": true}, {"formula": "AgF", "space_group": "P6_3/mmc", "share_of_atoms": 0.2, "formation_energy_eV_per_atom": -1.159, "structure_is_from": "our own calculations"}], "energy_above_that_mixture_meV_per_atom": 36}, "notes_on_the_results": {"notes": ["In a separate calculation of its elastic constants at 0 K, a strain lowered the structure's energy, so it came out mechanically unstable. These values are for it undistorted.", "Through its 4 F, each Ag shares corners with 4 Ca and 4 Zr. Through its 8 F, Ca shares edges with 4 Zr, and corners with 8 Ag. Through its 8 F, Zr shares edges with 4 Ca, and corners with 8 Ag.", "The AgF in the mixture lies 20 meV per atom below a measured form, which is in space group Fm-3m (COD 9008598).", "No moments survive from a start with parallel spins.", "The band gap is direct, at Γ."]}, "run_times": {"relaxation_and_ground_state": ["r²SCAN single point, 2 runs (12 atoms): 15 s (4×4×4 k-mesh, spin-polarised) and 17 s (245 k-points) on 4 vCPUs (AMD EPYC).", "r²SCAN relaxation (12 atoms, 4×4×4 k-mesh, 6 steps): 22 s on 4 vCPUs (AMD EPYC).", "r²SCAN single point with band energies, 2 runs (12 atoms, 4×4×4 k-mesh): 10 s (bands at 3 k-points) and 15 s (bands at 62 k-points) on 4 vCPUs (AMD EPYC).", "Together these used 5.3 vCPU-minutes."]}}